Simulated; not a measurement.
{"formula": "Ni3AuZn2", "space_group": "P4/mmm", "property": "Bader charges", "method": {"name": "r²SCAN, with Bader's analysis of the density", "program": "our DFT code", "known_error": "In our tests on over 100 crystals, our DFT code's and VASP's mean charges of an element differed by 0.01 e in the median, and by about 0.3 e at most, in perchlorates, where our DFT code's match a calculation with all the electrons."}, "notes": ["Sites are numbered by element in the order of the structure's list, and are given only where an element's atoms differ by 0.05 e or more.", "A Bader charge is not an oxidation state: in a salt it's usually smaller, and in an alloy it also counts how the atoms share the space.", "Our own script averages the atoms' charges, and gives any maximum of the density on a bond between two like atoms of a non-metal or metalloid to those atoms.", "Electrons between the atoms, as in an electride, count as an atom's unless the density has a maximum there.", "The values leave out spin–orbit coupling."], "structure": {"cell": {"a": 2.831, "c": 9.238}, "sites": [["Ni", "1a", 0, 0, 0], ["Ni", "2g", 0, 0, 0.3088], ["Au", "1d", 0.5, 0.5, 0.5], ["Zn", "2h", 0.5, 0.5, 0.1577]], "relaxed_in": "r²SCAN", "starting_structure": "a calculated one from the Alexandria database"}, "values": {"mean_charges_e": {"Ni": -0.05, "Au": -0.35, "Zn": 0.25}, "charges_of_unlike_sites_e": {"Ni1": -0.21, "Ni2": 0.03}, "mean_basin_volumes_Å3": {"Ni": 11.5, "Au": 17.2, "Zn": 11.1}}, "ground_state": {"method": "r²SCAN", "program": "our DFT code", "energy_above_hull_meV_per_atom": 49, "magnetic_order": "none"}, "run_times": {"this_property": ["Our DFT code, r²SCAN single point with Bader charges (6 atoms, 1,152 k-points): 23 s on 4 vCPUs (AMD EPYC)."]}}